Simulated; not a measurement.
{"formula": "ZrNi", "space_group": "Cmcm", "property": "relaxed structure and ground state", "method": {"name": "r²SCAN+rVV10", "program": "dft", "in_general": "The crystal is relaxed with density functional theory in a plane-wave PAW code, using r²SCAN+rVV10, with spin. That is r²SCAN, a meta-GGA functional, with the nonlocal rVV10 term for dispersion forces. DFT starts from a learned potential's guess (PET-MAD or PET-OMat) where that lies near the starting structure, and from the starting structure too where the guess goes far. A few collinear magnetic orders are tried wherever a moment survives, and the relaxation keeps the starting symmetry unless such an order lowers it. All this is at 0 K, for perfectly ordered crystals, without zero-point energy, spin–orbit coupling or a Hubbard U."}, "structure": {"cell": {"a": 3.253, "b": 9.988, "c": 4.034}, "sites": [["Zr", "4c", 0, 0.1383, 0.25], ["Ni", "4c", 0, 0.4169, 0.25]], "relaxed_in": "r²SCAN+rVV10", "starting_structure": "a measured one from the Crystallography Open Database", "before_relaxation": {"space_group": "Cmcm", "cell": {"a": 3.268, "b": 9.937, "c": 4.101}, "sites": [["Zr", "4c", 0, 0.1391, 0.25], ["Ni", "4c", 0, 0.4183, 0.25]]}}, "values": {"volume_Å3_per_atom": 16.39, "density_g_per_cm3": 7.6, "formation_energy_eV_per_atom": -0.451, "cohesive_energy_eV_per_atom": 5.9, "band_gap_eV": 0.0, "magnetic_order": "none"}, "measured": ["Measured at an unlisted temperature: a = 3.268 Å, b = 9.937 Å and c = 4.101 Å (Kirkpatrick et al., Acta Crystallographica 15, 252, 1962; COD 2310219). The relaxed volume is 1.6% smaller. In the measured cell, the relaxed fractional coordinates put every atom within 0.02 Å of its measured place."], "notes_on_the_results": {"notes": ["Relaxed ZrNi: space group Cmcm, 4 atoms in the primitive cell, 16.39 Å³ per atom, 7.60 g/cm³", "Neighbours: Zr has 7 Ni (4 at 2.65, 2 at 2.75 and 1 at 2.78 Å) and 8 Zr (2 at 3.25 and 6 at 3.42 Å). Ni has 2 Ni at 2.61 Å and 7 Zr (4 at 2.65, 2 at 2.75 and 1 at 2.78 Å).", "Formation energy: −0.451 eV per atom, from ω-Zr (space group P6/mmm, lower in r²SCAN+rVV10 than its usual form) and ferromagnetic fcc Ni (space group Fm-3m).", "Cohesive energy: 5.90 eV per atom, from free atoms. The elements' own are Zr 5.98, Ni 4.91. The calculated values leave out spin–orbit coupling.", "Magnetism: no moments. No lower state came from starting with parallel or opposed spins.", "Band gap (r²SCAN+rVV10): none, so it is a metal. The density of states at the Fermi level, averaged over about 0.1 eV, is 0.48 per eV per atom."]}, "run_times": {"this_calculation": ["r²SCAN+rVV10 single point, 9 runs: from 4 s (4 atoms, 480 k-points, light settings) to 40 s (8 atoms, 240 k-points, spin-polarised, light settings) on 4 vCPUs (AMD EPYC), summing to 2.9 min.", "r²SCAN+rVV10 single point, 2 runs (8 atoms, spin-polarised, light settings): 10 s (240 k-points) and 38 s (270 k-points) on 16 vCPUs.", "r²SCAN+rVV10 relaxation (4 atoms, 576 k-points, 6 steps): 29 s on 4 vCPUs (AMD EPYC).", "r²SCAN+rVV10 relaxation (4 atoms, 3,300 k-points, 9 steps): 41 s on 16 vCPUs (AMD EPYC).", "r²SCAN+rVV10 single point with band energies (4 atoms, 672 k-points, bands at 509 k-points): 6 s on 16 vCPUs (AMD EPYC).", "Together these used 39 vCPU-minutes."]}}